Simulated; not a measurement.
{"formula": "Li4PdHgSn2", "space_group": "P-4m2", "property": "band gap", "method": {"name": "HSE06, without phonons or spin–orbit coupling", "program": "dft", "known_error": "In our tests HSE06 closed several narrow gaps, of up to 0.3 eV, and an optical one of 0.75 eV. A zero can also be false where the real crystal has a lower symmetry."}, "structure": {"cell": {"a": 4.579, "c": 6.64}, "sites": [["Li", "1a", 0, 0, 0], ["Li", "1c", 0.5, 0.5, 0.5], ["Li", "2g", 0, 0.5, 0.2354], ["Pd", "1b", 0.5, 0.5, 0], ["Hg", "1d", 0, 0, 0.5], ["Sn", "2g", 0, 0.5, 0.7731]], "relaxed_in": "r²SCAN", "starting_structure": "a calculated one from the Open Quantum Materials Database"}, "values": {"band_gap_eV": 0.0, "band_gap_with_spin_orbit_eV": null}, "ground_state": {"method": "r²SCAN", "program": "dft", "energy_above_hull_meV_per_atom": 0, "band_gap_eV": 0.0, "band_gap_with_spin_orbit_eV": 0.0, "magnetic_order": "none"}, "notes_on_the_results": {"notes": ["HSE06 with spin–orbit coupling wasn't run, since so plain a metal would have no gap with it either."]}, "run_times": {"this_property": ["HSE06 single point with band energies (8 atoms, 108 k-points, bands at 4 k-points): 23 s on 16 vCPUs (Intel Xeon)."]}}